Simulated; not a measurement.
{"formula": "YSbSe3", "space_group": "P2_1/m", "property": "self-trapping of a carrier as a small polaron", "of": {"carrier": "electron"}, "method": {"name": "r²SCAN+rVV10 supercell at one k-point, searched from several distortions in PBEsol, with the carrier's self-interaction avoided by taking its energy from an orbital of the distorted, neutral cell and its forces from a run with a twentieth of it, and corrected for the cell's size", "program": "VASP 6.6.1, with our DFT code for the permittivities, and pydefect 0.10.1 for the correction", "known_error": "In 34 cases in oxides and halides, of which only three were free holes, it agreed with measurement on whether a carrier traps itself."}, "notes": ["A starting distortion around a single atom was calculated for Sb and Y, and for no other element.", "Only a few of the crystal's bonds and sites were distorted, so a trap elsewhere isn't ruled out.", "The values leave out spin–orbit coupling.", "The remaining notes are on the crystal's structure and ground state.", "Without spin–orbit coupling, a narrow gap in r²SCAN+rVV10 of a compound of Sb, Te, Hg or Tl can be too wide as well as too narrow."], "structure": {"cell": {"a": 7.237, "b": 4.044, "c": 9.69, "beta": 90.37}, "sites": [["Y", "2e", 0.0745, 0.25, 0.1839], ["Sb", "2e", 0.4128, 0.25, 0.7979], ["Se", "2e", 0.1, 0.25, 0.6569], ["Se", "2e", 0.4211, 0.25, 0.3424], ["Se", "2e", 0.7718, 0.25, 0.9921]], "relaxed_in": "r²SCAN+rVV10", "starting_structure": "a calculated one from the Alexandria database"}, "values": {"trapping_energy_eV": 0.0}, "ground_state": {"method": "r²SCAN+rVV10", "program": "our DFT code", "energy_above_hull_meV_per_atom": 30, "magnetic_order": "none"}, "notes_on_the_results": {"notes": ["The supercell has 50 atoms, and its images lie 10.9 Å apart. In that cell, at one mean-value k-point, away from Γ, VASP relaxed four starting distortions with PBEsol, in which none bound the electron, and then the likeliest of them with r²SCAN+rVV10. In r²SCAN+rVV10, at that k-point, the undistorted cell's lowest empty orbital is 40% on Sb, 33% on Y and 27% on Se, counting only what lies within spheres about the atoms, which would miss much of it if it is s-like.", "No self-trapped electron was found. Held on a single Sb (one with 6 Se neighbours), it costs 0.36 eV more than a free electron at the conduction-band bottom, and is on the verge of spreading out. So the trapping energy is given as 0. A large polaron, wider than the cell, isn't ruled out."]}, "run_times": {"this_property": ["Our DFT code, r²SCAN single point, 2 runs (10 atoms): 13 s (36 k-points) and 20 s (140 k-points) on 4 vCPUs (AMD EPYC).", "Our DFT code, r²SCAN single point with band energies (10 atoms, 36 k-points, bands at 86 k-points): 12 s on 16 vCPUs (AMD EPYC).", "Our DFT code, r²SCAN single point with band energies, 2 runs (10 atoms, 36 k-points): 12 s (bands at 22 k-points) and 22 s (bands at 29 k-points) on 4 vCPUs (AMD EPYC).", "Our DFT code, r²SCAN DFPT Γ-point phonons, permittivity and Born charges with their ground state (10 atoms, 96 k-points, further k-points of its own for the field's response): 68 s on 16 vCPUs (AMD EPYC).", "pydefect, finite-size charge corrections, 2 runs: 3 to 4 s each on 4 vCPUs."]}}